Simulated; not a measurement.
{"formula": "Cs2YCd3F12", "space_group": "R-3m", "property": "Bader charges", "method": {"name": "r²SCAN, with Bader's analysis of the density", "program": "our DFT code", "known_error": "In our tests on over 100 crystals, our DFT code's and VASP's mean charges of an element differed by 0.01 e in the median, and by about 0.3 e at most, in perchlorates, where our DFT code's match a calculation with all the electrons."}, "notes": ["Sites are numbered by element in the order of the structure's list, and are given only where an element's atoms differ by 0.05 e or more.", "A Bader charge is not an oxidation state: in a salt it's usually smaller, and in an alloy it also counts how the atoms share the space.", "Our own script averages the atoms' charges, and gives any maximum of the density on a bond between two like atoms of a non-metal or metalloid to those atoms.", "Electrons between the atoms, as in an electride, count as an atom's unless the density has a maximum there."], "caution": "The crystal's structure or ground state is in some doubt; see the notes after the results.", "structure": {"cell": {"a": 7.904, "c": 20.096}, "sites": [["Cs", "6c", 0, 0, 0.3886], ["Y", "3a", 0, 0, 0], ["Cd", "9d", 0.5, 0, 0.5], ["F", "18h", 0.1333, 0.8667, 0.9416], ["F", "18h", 0.1358, 0.8642, 0.1871]], "relaxed_in": "r²SCAN", "starting_structure": "a calculated one from the Alexandria database"}, "values": {"mean_charges_e": {"Cs": 0.96, "Y": 2.38, "Cd": 1.58, "F": -0.75}, "charges_of_unlike_sites_e": {"F1": -0.81, "F2": -0.7}, "mean_basin_volumes_Å3": {"Cs": 42.5, "Y": 12.4, "Cd": 13.6, "F": 17.6}}, "ground_state": {"method": "r²SCAN", "program": "our DFT code", "energy_above_hull_meV_per_atom": 76, "magnetic_order": "none"}, "notes_on_the_results": {"notes": ["The basins leave out 3% of the cell, where the density is under 0.001 electrons per bohr³.", "The remaining notes are on the crystal's structure and ground state.", "The ground state's Fermi level lies about 0.4 eV below a gap of about 4.9 eV, with 1 hole between them for every 18 atoms.", "By the formula's charges, its anions' p bands have holes, which r²SCAN tends to spread too far. A real crystal would probably trap those, on single anions or between two, and so have a gap."]}, "run_times": {"this_property": ["Our DFT code, r²SCAN single point with Bader charges (18 atoms, 320 k-points, spin-polarised): 2.5 min on 16 vCPUs (Intel Xeon)."]}}